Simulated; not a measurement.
{"formula": "Sc4Cu3Au2", "space_group": "C2/m", "property": "optical response and colour of a metal", "method": {"name": "r²SCAN", "program": "dft", "known_error": "In our tests on 21 metals, its reflectance near 633 nm missed the measured one by 4 percentage points in the median, but by 19 to 28 in copper, TiN and AuAl₂, and in an earlier test by 38 in VN."}, "notes": ["The spectrum is that of independent particles, without local fields or spin–orbit coupling. The free electrons' damping isn't calculated, but taken as 0.1 eV. The transitions between bands are smeared by 0.1 eV, and their lifetimes, which would smooth peaks and dips, are left out.", "A reflectance is a flat surface's at normal incidence, and the colour is that of its mirror reflection in daylight. They and ε are means over polarisations. The film is free-standing and has that mean ε, and the sunlight is AM1.5G. The sphere is far smaller than the wavelength, and a value for a range is a mean over photon energy.", "r²SCAN puts the filled d bands of Cu and Au too high, so any transitions from them begin too low, in a true metal by some tenths of an eV.", "The lowest plasmon is taken as the first energy at which ε₁ rises through zero with an ε₂ under 2, or under 5 if that zero is sharp. The strongest peak of energy loss can lie far higher. Over 8 eV ε₁ often grazes zero, so the plasmon can be many eV wide, and another zero could have counted. Its energy hasn't been tested against measurement."], "values": {"unscreened_plasma_energy_of_free_electrons_eV": 3.66, "least_unscreened_plasma_energy_over_polarisations_eV": 3.27, "polarisation_of_plasmon_and_onset": "in the direction in which the crystal conducts best", "lowest_plasmon_eV": 12.03, "interband_onset_eV": null, "reflectance_percent": {"450 nm": 40, "550 nm": 43, "633 nm": 54, "650 nm": 55}, "permittivity_at_633_nm": {"ε1": -4.1, "ε2": 12}, "interband_ε2": {"0.5 eV": 80, "0.75 eV": 40, "1 eV": 30, "1.25 eV": 21, "1.5 eV": 17, "2 eV": 11, "3 eV": 9.9, "5 eV": 8.0}, "plasmonic_quality_−ε1/ε2_at_633_nm": 0.35, "colour_CIELAB": {"L*": 73, "a*": 5, "b*": 6, "C*": 8}, "sunlight_absorbed_by_an_opaque_piece_percent": 43, "daylight_through_a_10_nm_film_percent": 39, "width_of_hyperbolic_range_eV": 0.0, "absorption_of_a_small_sphere_in_water_um2_per_um3": {"400 to 700 nm": 22, "700 to 1350 nm": 6.8}, "mean_interband_ε2_from_800_to_2500_nm": 33}, "structure": {"cell": {"a": 8.879, "b": 4.484, "c": 8.081, "beta": 101.73}, "sites": [["Sc", "4i", 0.0694, 0, 0.3433], ["Sc", "4i", 0.3555, 0, 0.1043], ["Cu", "2a", 0, 0, 0], ["Cu", "4i", 0.3681, 0, 0.4429], ["Au", "4i", 0.259, 0, 0.7393]], "relaxed_in": "r²SCAN", "starting_structure": "a calculated one from the Alexandria database"}, "ground_state": {"method": "r²SCAN", "program": "dft", "energy_above_hull_meV_per_atom": 86, "magnetic_order": "none"}, "notes_on_the_results": {"notes": ["The free electrons' plasma energy is 3.66 eV (4.2 at 37° from c, 3.4 at 49° from a and 3.3 along b). The plasmon is given for light polarised in the direction in which the crystal conducts best. That polarisation's ε₁ first rises through zero at 2.71 eV, but with an ε₂ of 8.8 that is too damped to count as a plasmon. The lowest zero that is sharp, or has little loss, is the plasmon at 12.03 eV.", "Up to 8 eV, the mean ε₂ of the transitions between bands has a local peak of 9.5 at 5.8 eV. For light polarised in the direction in which the crystal conducts best, the ε₂ of the transitions between bands is already over 1 at 0.3 eV, the lowest energy that is looked at, so no onset is given. A clear window, in which it stays under 1 just above the plasmon, is looked for only where the plasmon lies under 5 eV.", "At 633 nm, depending on the polarisation, the reflectance runs from 52 to 57%, a contrast of 5 points.", "The absorption of a small sphere of it in water has no strong, clear peak between 0.5 and 5 eV, but rises to 49 μm² per μm³ by 5 eV. The sphere's plasmon needs ε₁ near −3.5 and a small ε₂.", "From 3.33 eV to 4.11 eV, ε₁ is negative for one polarisation and positive for another, and that is the widest of several such stretches. But to count as hyperbolic it has to be larger in size than ε₂ in both, and no such range is 0.05 eV wide. Within that stretch it comes nearest at 3.68 eV, where ε is −0.28 + 8.7i nearly perpendicular to the bc plane and 1.8 + 9.9i at 4° from c."]}, "run_times": {"this_property": ["r²SCAN single point with independent-particle optics (9 atoms, 384 k-points, 192-point k-mesh for the optics, 138 bands, k·p interpolation between the k-points): 2.4 min on 4 vCPUs (Intel Xeon)."]}}